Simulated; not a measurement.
{"formula": "WMo2Te6", "space_group": "P-6m2", "property": "effective masses", "method": {"name": "r²SCAN+rVV10 without spin–orbit coupling or phonons, as the bare bands' conductivity masses, averaged over each edge's carriers at 300 K", "program": "The DFT code and BoltzTraP2 26.3.1", "known_error": "In our tests against HSE06 with spin–orbit coupling, r²SCAN's mean masses were 8% off for the electrons of 12 semiconductors and 13% off for the holes of nine, which were mostly too light."}, "notes": ["A carrier's mass is the harmonic mean over directions.", "The distance to the next band is the least at one k-point, among the states within 0.1 eV of the edge.", "Spin–orbit coupling on its heavy atoms can change the masses markedly.", "Coordinates of k are in the reciprocal axes of the conventional cell.", "The remaining notes are on the crystal's structure and ground state.", "Without spin–orbit coupling, a narrow gap in r²SCAN+rVV10 of a compound of Sb, Te, Hg or Tl can be too wide as well as too narrow.", "With spin–orbit coupling a gap in r²SCAN+rVV10 is usually too narrow, so it needn't be nearer the real one than the gap without."], "values": {"electron_mass_mₑ": 0.61, "electron_masses_by_direction_mₑ": {"in the ab plane": 0.57, "along c": 0.68}, "electron_density_of_states_mass_mₑ": 2.1, "effective_density_of_conduction_states_at_300_K_per_cm3": 7.7e+19, "conduction_bottom_at": "near k = (0.2, 0.2, 0)", "distance_to_the_next_conduction_band_eV": 0.01, "hole_mass_mₑ": 1.2, "hole_masses_by_direction_mₑ": {"in the ab plane": 0.8, "along c": 45}, "hole_density_of_states_mass_mₑ": 2.4, "effective_density_of_valence_states_at_300_K_per_cm3": 9.2e+19, "valence_top_at": "H", "distance_to_the_next_valence_band_eV": 0.13}, "structure": {"cell": {"a": 3.539, "c": 22.032}, "sites": [["W", "1a", 0, 0, 0], ["Mo", "2h", "1/3", "2/3", 0.3223], ["Te", "2g", 0, 0, 0.2408], ["Te", "2g", 0, 0, 0.4037], ["Te", "2h", "1/3", "2/3", 0.0817]], "relaxed_in": "r²SCAN+rVV10", "starting_structure": "a calculated one from the Alexandria database"}, "ground_state": {"method": "r²SCAN+rVV10", "program": "dft", "energy_above_hull_meV_per_atom": 22, "magnetic_order": "none"}, "run_times": {"this_property": ["r²SCAN+rVV10 single point with band energies, 2 runs (9 atoms, 162 k-points): 16 s (bands at 1 k-point) and 29 s (bands at 38 k-points) on 4 vCPUs (AMD EPYC).", "r²SCAN+rVV10 single point with band energies, 5 runs (9 atoms, 162 k-points): from 18 s (bands at 161 k-points) to 29 s (bands at 320 k-points) on 16 vCPUs (AMD EPYC), summing to 2.0 min.", "BoltzTraP2, band interpolation and Boltzmann transport (9 atoms, 6 bands, 552 irreducible k-points): 28 s on 4 vCPUs (AMD EPYC).", "Together these used 37 vCPU-minutes."]}}